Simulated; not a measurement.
{"formula": "MnB4", "space_group": "Pnnm", "property": "the elastic constants, and the bulk, shear and Young's moduli", "method": {"name": "small strains, starting from the crystal as relaxed in MS2", "program": "VASP 6.6.1", "run_in": "MS2", "as_run": ["VASP strained the relaxed crystal, in MS2."], "in_general": "The cell is strained slightly along each independent direction, its atoms are relaxed, and the elastic constants are read from the stresses, in the ground state's own method and magnetic order. The moduli are Hill's means for a dense polycrystal at 0 K. They say how a perfect crystal gives at first, and nothing of when it yields or breaks. Our DFT code, VASP or ABINIT gives the forces and stresses, and our own scripts fit the constants to them. Outside our DFT code they also relax the atoms, and they correct VASP's stress for its cutoff.", "caveats": ["In our tests on magnetic metals, MS2's runs in VASP on one structure settled in states up to 0.17 eV per atom apart."]}, "notes": ["VASP strained the relaxed crystal, in MS2."], "structure": {"cell": {"a": 4.613, "b": 5.333, "c": 2.922}, "sites": [["Mn", "2a", 0, 0, 0], ["B", "4g", 0.1662, 0.3711, 0], ["B", "4g", 0.2374, 0.686, 0]], "relaxed_in": "MS2", "starting_structure": "a calculated one from the Materials Project"}, "values": {"bulk_modulus_in_GPa": 281, "shear_modulus_in_GPa": 268, "Young's_modulus_in_GPa": 610}, "notes_on_the_results": {"notes": ["Elastic constants in GPa (atoms relaxed under strains of about 2%, x along a and y in the plane of a and b): C₁₁ = 538, C₁₂ = 89.2, C₁₃ = 106, C₂₂ = 934, C₂₃ = 84.7, C₃₃ = 558, C₄₄ = 268, C₅₅ = 263, C₆₆ = 249.", "A polycrystal, by Hill's mean: bulk modulus 281 GPa, shear modulus 268 GPa, Young's modulus 610 GPa, Poisson's ratio 0.14."]}, "run_times": {"this_calculation": ["The learned potential PET-OMat, finite-difference Hessian to precondition DFT's relaxation, 7 runs (20 atoms): 9 to 10 s each on 4 vCPUs (AMD EPYC), summing to 65 s.", "VASP, MS2 relaxation in a fixed cell for the elastic constants, 7 runs (20 atoms, 11×11×11 k-mesh, spin-polarised): from 23 min (2 steps) to 99 min (4 steps) on 32 vCPUs, summing to 8.5 h.", "Together these used 272 vCPU-hours."]}}